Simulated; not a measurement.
{"series": "The residual resistivity of amorphous Ru–W–C with Ru:W about 2:3", "what_changes": "the share of C", "about": "These values are gathered from the members' own records, and the series may have further members that aren't given here. A pair of members is compared in the methods that have both. The methods disagree on it if two put it in opposite orders, each by more than any stated margin, and it's otherwise too close to tell if one is within that margin. Signs are counted likewise. A percentage is null where the mean size is within the margin. Agreement between methods doesn't show that they're right.", "quantities": [{"quantity": "the residual resistivity, in µΩ·cm", "methods_and_checks": ["The Kubo–Greenwood formula on plane-wave DFT in VASP, with our own extrapolation from an added scattering rate η to none, in three glasses of about 140 atoms that a learned potential quenched, with their atoms at rest after relaxations by a learned potential and then PBEsol. The cells' scatter leaves a value unsure by several per cent or more, in all the methods alike, so close members' order is unsure. We haven't tested the size of the glass's cell, or the speed of its quench. This method missed its lab check on glasses. r²SCAN (or PBEsol, for one with moments) was off by a factor of 1.5 on average, where our limit for passing is 1.35, against the measured resistivities of 14 amorphous alloys of transition metals with Si, Al or N. It was too low for 12 of them, and sevenfold too low for the richest in Si. It also put two of Ti with Si in the wrong order, among three pairs that differ only in composition. All were of two elements, only one had N, and none had Cu, Ru, Rh, Ir, B, C, O or two transition metals."], "members": [{"member": "10.0 at.% C", "r²SCAN": 136.0, "PBEsol": 130.0, "LDA": 127.0}, {"member": "25.0 at.% C", "r²SCAN": 158.0, "PBEsol": 151.0, "LDA": 149.0}, {"member": "40.0 at.% C", "note": "Up to 13 of a cell's light atoms ended within 1.6 Å of another, and so are bonded to each other. A relaxation stopped early, with forces of up to 0.22 eV/Å and pressures of up to 0.4 GPa.", "r²SCAN": 178.0, "PBEsol": 170.0, "LDA": 169.0}], "agreement": {"margin": 10.0, "all methods": {"on_each_member's_sign": {"agree": 3, "disagree": 0}, "on_each_pair's_order": {"agree": 3, "disagree": 0}}, "PBEsol against r²SCAN": {"on_each_member's_sign": {"agree": 3, "disagree": 0}, "on_each_pair's_order": {"agree": 3, "disagree": 0}, "mean_difference": -7.0, "mean_absolute_difference_as_percent_of_the_mean_size": 4.4, "mean_absolute_difference_in_changes_between_members_as_percent_of_their_mean_size": 4.8}, "LDA against r²SCAN": {"on_each_member's_sign": {"agree": 3, "disagree": 0}, "on_each_pair's_order": {"agree": 3, "disagree": 0}, "mean_difference": -9.0, "mean_absolute_difference_as_percent_of_the_mean_size": 5.7, "mean_absolute_difference_in_changes_between_members_as_percent_of_their_mean_size": 0.0}}}]}